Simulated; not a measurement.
{"material": "amorphous SiO₂/largely crystalline HfO₂ with an oxide layer of 50% U and 50% Zr", "family": "dipole layers between amorphous silica and largely crystalline hafnia", "design": {"dopant": "U", "codopant": "Zr", "share": 50}, "added_cations_1e14_per_cm2": {"U": 3.63, "Zr": 3.63}, "method": "Learned potentials made this structure. NEP89 quenched the two films, and PET-MAD relaxed them, and then, with every mass set to 25 u, melted the middle of the stack at 5000 K, held it at 3200 K for 4.5 ps, cooled it to 1400 K in 9 ps and then to 100 K, and relaxed it. r²SCAN at 500 eV (PAW, Γ point, dipole correction) then relaxed it for up to 12 steps, towards 0.12 eV/Å. Atoms tagged 0 stayed where the potentials put them, and those tagged 2 moved as one body. The undoped stacks' and crystalline oxides' values were calculated beforehand in the DFT code, with the same PAW files. A threshold shift is the vacuum step of a blank, which is the same stack with a layer of HfO₂, less this stack's.", "check_against_measurements": "This method missed its check: for six elements, differences between mean shifts were 0.32 V off, where 0.25 was allowed and predicting no change gives 0.44. That supports a large change's direction, and not its size. The other quantities are unchecked. No measured shift was compared for U. No measured shift was compared for Zr.", "limits": "There is no silicon channel, gate metal or fixed charge, and the layer was put at the interface by hand. The potentials have no explicit long-range electrostatics. PET-MAD's energies favour large dipoles more than r²SCAN's do, so it probably exaggerates differences between layers. The slab's free faces can set its gap. The melt's height is fixed by an assumed volume for each oxide, which the added thickness mostly repeats.", "note": "This is one small glass. Its step scatters from glass to glass by 0.6 to 1.2 V, depending on the layer, so only the mean of many is a prediction. A state's shares are as the DFT code divides it among the atoms, and another division would give other shares.", "zero_of_the_shifts": "The blank only adds HfO₂ to HfO₂, which should shift nothing, yet its vacuum step lies 0.26 ± 0.05 V from that of the stack with no layer, for an unknown cause. So the zero of these shifts is unsure by about that much, and those from the blank were mostly more negative than the measured ones. This layer's mean shift is negative from the blank and positive from the stack with no layer, so the calculation doesn't show which way it moves a threshold.", "threshold_shift_of_all_cells_V": {"mean": -0.184, "standard_error": 0.067, "cells": 123, "mean_from_the_stack_with_no_layer": 0.084}, "r2SCAN": {"vacuum_step_hafnia_less_silica_eV": -1.751, "slab_gap_eV": 1.379, "highest_filled_state_shares": {"O": 0.95, "Si": 0.0, "Hf": 0.05, "U": 0.0, "Zr": 0.0}, "lowest_empty_state_shares": {"O": 0.09, "Si": 0.0, "Hf": 0.0, "U": 0.9, "Zr": 0.0}, "threshold_shift_V": -0.074, "largest_force_left_eV_per_angstrom": 0.09, "dopants": {"U": {"effective_coordination_number": 4.87, "oxygen_bond_angstrom": 2.044, "share_of_its_oxygens_on_Si": 0.29, "share_of_its_oxygens_on_Hf": 0.62}, "Zr": {"effective_coordination_number": 5.34, "oxygen_bond_angstrom": 2.075, "share_of_its_oxygens_on_Si": 0.26, "share_of_its_oxygens_on_Hf": 0.58}}, "Si_O_Si_bridges": 42, "oxygens_on_one_Si": 12, "O_O_bonds": 0}, "structure_from_the_learned_potentials": {"cell_angstrom": [10.5, 10.5, 30.0], "elements": "O Si O O O O O O Si Si O O O Si O O O Si O O Si O O O Si Si O Si Si Si Si O O O O O O Si Si O Si O Si O O O O O Si Si O O O Si O O O Si O O Si O Si O O Si Si O O O O O Hf O O O Hf O O O O O O O O O Hf O Hf O O O O O O O Hf O O O O O Hf O Hf O O O Hf O Hf Hf Hf O O O Hf O Hf Hf O O O Hf Hf O Hf O Hf O O Hf O O O Hf O Hf Hf Hf O Hf O O O U O O O O Zr O O O O O O Zr O Zr Zr O U U O O O O U O O O", "tags": "1100001100011111010100011011000110001000100101011100010010010101011010002121112222112222121221221112211112122222121211112112212221221111121221111111111111111111111111111111", "positions_angstrom": [[6.056, 2.926, 12.709], [0.754, 1.209, 9.6], [7.84, 9.416, 5.952], [8.157, 5.403, 7.741], [1.144, 0.239, 6.198], [3.814, 4.537, 5.939], [6.111, 8.662, 10.514], [6.564, 0.833, 10.062], [5.002, 1.686, 6.474], [2.759, 5.348, 6.902], [5.724, 2.92, 5.728], [3.978, 1.257, 12.004], [4.145, 10.192, 9.931], [3.011, 8.152, 13.491], [10.46, 1.771, 16.421], [7.025, 10.234, 15.257], [7.448, 3.324, 9.249], [7.523, 3.44, 13.179], [1.737, 1.59, 8.32], [3.156, 9.22, 12.257], [8.158, 5.497, 6.113], [0.932, 2.723, 6.0], [3.029, 6.828, 6.32], [9.436, 4.785, 10.121], [8.923, 8.094, 11.815], [9.995, 9.21, 9.004], [9.768, 8.678, 10.539], [9.985, 3.702, 11.227], [6.322, 9.556, 6.518], [4.019, 7.942, 6.936], [8.679, 4.283, 8.791], [2.45, 6.683, 13.101], [9.806, 7.242, 12.912], [1.177, 5.092, 6.8], [6.14, 9.698, 8.136], [0.122, 8.522, 5.955], [8.142, 9.257, 12.724], [4.744, 5.787, 8.798], [5.435, 4.437, 6.182], [9.903, 0.354, 9.053], [6.269, 7.143, 11.033], [5.652, 0.36, 5.857], [0.051, 3.935, 6.578], [5.62, 5.935, 10.128], [9.838, 3.474, 7.973], [5.093, 2.994, 10.291], [8.956, 8.503, 7.991], [1.737, 0.401, 10.654], [3.218, 0.017, 11.239], [6.208, 2.282, 9.376], [4.578, 7.365, 8.372], [5.369, 8.294, 6.104], [9.338, 4.465, 5.624], [8.035, 9.321, 14.386], [8.583, 6.984, 5.713], [2.973, 9.179, 6.845], [0.155, 2.451, 10.436], [1.333, 9.26, 6.802], [5.412, 1.902, 8.019], [3.588, 3.847, 12.15], [9.041, 8.372, 6.37], [7.038, 0.402, 18.741], [1.845, 1.586, 6.701], [7.691, 7.682, 14.699], [5.596, 4.886, 7.745], [4.686, 2.725, 11.834], [5.735, 9.967, 9.669], [3.397, 1.702, 6.291], [9.577, 9.613, 14.848], [3.217, 5.222, 8.484], [0.969, 8.95, 8.359], [6.674, 5.241, 5.484], [6.354, 7.792, 24.09], [9.888, 1.019, 18.999], [10.311, 6.053, 24.463], [7.671, 4.327, 19.303], [3.778, 3.774, 16.079], [6.466, 6.234, 20.876], [2.252, 9.55, 24.51], [5.057, 9.541, 24.459], [2.571, 4.294, 22.686], [10.352, 4.305, 22.5], [3.719, 8.003, 18.751], [4.002, 3.173, 20.598], [2.253, 6.044, 24.504], [7.827, 0.795, 22.699], [6.353, 0.793, 24.086], [7.499, 9.546, 24.516], [5.908, 4.254, 20.517], [10.358, 0.796, 22.503], [7.503, 2.297, 17.129], [10.303, 2.557, 24.454], [2.577, 0.794, 22.695], [1.857, 1.029, 19.758], [5.108, 7.786, 22.501], [7.83, 7.799, 22.705], [5.628, 0.412, 20.331], [1.972, 8.709, 17.239], [8.012, 2.663, 14.492], [5.1, 4.291, 22.494], [2.247, 2.549, 24.505], [8.712, 6.944, 18.547], [7.89, 7.702, 20.316], [2.316, 3.579, 14.87], [9.877, 4.423, 20.167], [10.36, 7.81, 22.51], [6.527, 2.275, 20.475], [7.824, 4.3, 22.693], [3.691, 6.044, 22.977], [7.494, 2.546, 24.505], [8.942, 6.049, 22.989], [1.103, 4.298, 24.083], [6.938, 5.849, 17.921], [5.106, 0.788, 22.498], [1.163, 9.024, 19.753], [5.056, 6.037, 24.455], [4.912, 7.679, 20.341], [9.824, 3.513, 18.235], [2.973, 4.498, 19.597], [5.887, 6.309, 14.264], [5.052, 2.544, 24.452], [4.864, 2.118, 16.19], [6.434, 9.137, 20.75], [1.109, 7.799, 24.093], [1.104, 0.798, 24.088], [9.156, 6.142, 20.933], [3.693, 9.545, 22.982], [7.499, 6.042, 24.514], [8.937, 2.55, 22.98], [3.721, 6.02, 20.812], [10.309, 9.557, 24.474], [3.688, 2.545, 22.975], [4.688, 4.837, 14.628], [9.159, 2.696, 20.875], [3.144, 6.007, 16.62], [2.852, 9.97, 18.809], [4.39, 7.818, 14.397], [6.349, 4.294, 24.082], [0.191, 0.091, 20.506], [8.946, 9.55, 22.994], [2.578, 7.797, 22.698], [1.051, 2.233, 18.234], [1.227, 3.636, 20.007], [5.146, 4.854, 18.7], [2.628, 3.54, 17.811], [0.868, 10.339, 15.662], [5.565, 6.909, 12.435], [0.589, 4.366, 12.176], [5.804, 6.592, 16.366], [10.463, 6.944, 16.08], [2.235, 4.687, 13.226], [1.008, 6.113, 18.97], [8.179, 5.174, 16.37], [6.34, 7.572, 18.813], [9.083, 9.371, 20.82], [10.19, 4.486, 14.816], [10.043, 9.246, 17.435], [8.109, 2.117, 19.08], [2.105, 0.706, 17.235], [6.036, 0.707, 16.855], [9.038, 3.185, 16.099], [8.65, 3.24, 12.036], [3.896, 7.727, 16.588], [9.276, 6.194, 14.688], [7.874, 7.011, 11.196], [1.41, 0.812, 14.257], [7.504, 5.074, 13.61], [2.138, 8.774, 14.719], [0.277, 7.648, 18.171], [4.654, 9.46, 16.62], [3.903, 9.6, 20.779], [4.564, 0.563, 18.648]]}, "structure_after_r2SCAN": {"cell_angstrom": [10.5, 10.5, 30.0], "elements": "O Si O O O O O O Si Si O O O Si O O O Si O O Si O O O Si Si O Si Si Si Si O O O O O O Si Si O Si O Si O O O O O Si Si O O O Si O O O Si O O Si O Si O O Si Si O O O O O Hf O O O Hf O O O O O O O O O Hf O Hf O O O O O O O Hf O O O O O Hf O Hf O O O Hf O Hf Hf Hf O O O Hf O Hf Hf O O O Hf Hf O Hf O Hf O O Hf O O O Hf O Hf Hf Hf O Hf O O O U O O O O Zr O O O O O O Zr O Zr Zr O U U O O O O U O O O", "tags": "1100001100011111010100011011000110001000100101011100010010010101011010002121112222112222121221221112211112122222121211112112212221221111121221111111111111111111111111111111", "positions_angstrom": [[5.997, 3.016, 12.666], [0.728, 1.241, 9.586], [7.84, 9.416, 5.952], [8.157, 5.403, 7.741], [1.144, 0.239, 6.198], [3.814, 4.537, 5.939], [6.081, 8.702, 10.496], [6.55, 0.857, 10.068], [5.002, 1.686, 6.474], [2.759, 5.348, 6.902], [5.724, 2.92, 5.728], [3.95, 1.326, 11.976], [4.124, 10.248, 9.903], [2.904, 8.262, 13.436], [10.335, 1.927, 16.33], [6.879, 10.373, 15.173], [7.448, 3.324, 9.249], [7.461, 3.532, 13.126], [1.737, 1.59, 8.32], [3.11, 9.316, 12.22], [8.158, 5.497, 6.113], [0.932, 2.723, 6.0], [3.029, 6.828, 6.32], [9.429, 4.827, 10.106], [8.841, 8.174, 11.792], [9.995, 9.21, 9.004], [9.738, 8.704, 10.54], [9.966, 3.742, 11.211], [6.322, 9.556, 6.518], [4.019, 7.942, 6.936], [8.679, 4.283, 8.791], [2.345, 6.805, 13.022], [9.72, 7.362, 12.929], [1.177, 5.092, 6.8], [6.14, 9.698, 8.136], [0.122, 8.522, 5.955], [8.015, 9.342, 12.652], [4.744, 5.787, 8.798], [5.435, 4.437, 6.182], [9.903, 0.354, 9.053], [6.224, 7.186, 11.006], [5.652, 0.36, 5.857], [0.051, 3.935, 6.578], [5.619, 5.942, 10.13], [9.838, 3.474, 7.973], [5.074, 3.037, 10.245], [8.956, 8.503, 7.991], [1.705, 0.45, 10.648], [3.195, 0.095, 11.198], [6.201, 2.298, 9.365], [4.578, 7.365, 8.372], [5.369, 8.294, 6.104], [9.338, 4.465, 5.624], [7.914, 9.491, 14.307], [8.583, 6.984, 5.713], [2.973, 9.179, 6.845], [0.114, 2.479, 10.425], [1.333, 9.26, 6.802], [5.412, 1.902, 8.019], [3.536, 3.914, 12.068], [9.041, 8.372, 6.37], [6.887, 0.628, 18.681], [1.845, 1.586, 6.701], [7.623, 7.829, 14.683], [5.596, 4.886, 7.745], [4.641, 2.794, 11.778], [5.713, 10.006, 9.65], [3.397, 1.702, 6.291], [9.448, 9.84, 14.726], [3.217, 5.222, 8.484], [0.969, 8.95, 8.359], [6.674, 5.241, 5.484], [6.169, 8.05, 23.987], [9.726, 1.235, 18.931], [10.125, 6.312, 24.36], [7.537, 4.576, 19.219], [3.619, 3.967, 16.047], [6.29, 6.484, 20.764], [2.067, 9.808, 24.407], [4.872, 9.799, 24.356], [2.386, 4.553, 22.583], [10.166, 4.564, 22.397], [3.536, 8.197, 18.649], [3.837, 3.392, 20.52], [2.068, 6.302, 24.401], [7.641, 1.054, 22.596], [6.167, 1.051, 23.983], [7.313, 9.804, 24.413], [5.752, 4.492, 20.448], [10.172, 1.055, 22.4], [7.353, 2.483, 17.059], [10.117, 2.815, 24.351], [2.391, 1.053, 22.592], [1.699, 1.224, 19.687], [4.922, 8.045, 22.398], [7.644, 8.058, 22.602], [5.461, 0.656, 20.248], [1.8, 8.903, 17.147], [7.922, 2.758, 14.451], [4.915, 4.55, 22.39], [2.061, 2.807, 24.402], [8.55, 7.226, 18.438], [7.72, 7.975, 20.232], [2.162, 3.736, 14.85], [9.722, 4.696, 20.054], [10.174, 8.069, 22.407], [6.36, 2.522, 20.39], [7.638, 4.559, 22.59], [3.506, 6.302, 22.874], [7.308, 2.804, 24.402], [8.756, 6.308, 22.886], [0.918, 4.556, 23.98], [6.777, 6.072, 17.871], [4.921, 1.046, 22.395], [0.954, 9.225, 19.625], [4.87, 6.295, 24.352], [4.736, 7.91, 20.248], [9.663, 3.707, 18.131], [2.795, 4.698, 19.538], [5.743, 6.395, 14.208], [4.866, 2.803, 24.349], [4.739, 2.333, 16.154], [6.246, 9.377, 20.66], [0.924, 8.058, 23.99], [0.918, 1.057, 23.985], [8.965, 6.402, 20.826], [3.507, 9.803, 22.879], [7.313, 6.301, 24.411], [8.751, 2.808, 22.877], [3.547, 6.247, 20.706], [10.123, 9.816, 24.371], [3.502, 2.804, 22.872], [4.461, 4.992, 14.503], [8.997, 2.958, 20.775], [2.988, 6.183, 16.584], [2.698, 10.18, 18.724], [4.281, 7.929, 14.343], [6.164, 4.552, 23.978], [0.025, 0.318, 20.43], [8.76, 9.808, 22.891], [2.392, 8.056, 22.595], [0.891, 2.425, 18.168], [1.054, 3.825, 19.913], [5.006, 5.067, 18.614], [2.476, 3.722, 17.753], [0.74, 10.472, 15.613], [5.474, 7.005, 12.392], [0.562, 4.411, 12.17], [5.645, 6.732, 16.288], [10.359, 7.108, 16.064], [2.224, 4.799, 13.164], [0.73, 6.268, 18.938], [8.028, 5.355, 16.29], [6.168, 7.806, 18.714], [8.897, 9.634, 20.722], [10.05, 4.674, 14.765], [9.897, 9.47, 17.3], [7.954, 2.351, 19.029], [1.954, 0.901, 17.176], [5.89, 0.893, 16.793], [8.904, 3.318, 16.062], [8.616, 3.32, 12.02], [3.752, 7.905, 16.508], [9.12, 6.335, 14.665], [7.826, 7.046, 11.204], [1.337, 0.935, 14.222], [7.39, 5.166, 13.574], [2.042, 8.882, 14.674], [0.097, 7.876, 18.067], [4.479, 9.646, 16.536], [3.72, 9.834, 20.668], [4.419, 0.759, 18.544]]}, "run_times": ["melt and quench of 2 cells with the learned potential PET-MAD, 64 runs (172 atoms): 4,223 to 6,069 s each on 4 vCPUs (AMD EPYC).", "r²SCAN relaxation, 127 runs (172 atoms): 439 to 5,403 s each on 16 vCPUs (AMD EPYC, Intel Xeon).", "HSE06 single point, 4 runs (172 atoms): 706 to 1,193 s each on 16 vCPUs (AMD EPYC, Intel Xeon)."]}